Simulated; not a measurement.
{"formula": "AlCrSe3", "space_group": "P2_1/m", "property": "magnetocrystalline anisotropy and orbital moments", "method": {"name": "r²SCAN with spin–orbit coupling, in the projected form, by second variation", "program": "dft", "known_error": "On insulators with first-row d³ or high-spin d⁵ ions in our tests, it missed the measured anisotropy by up to 0.35 meV per magnetic atom. On eight of those in the DFT code, second variation missed by up to 0.13 meV, which was half of that crystal's measured value, and gave the wrong sign for one with a tiny anisotropy. r²SCAN has no unique form for spins that can tilt. On 60 random magnets with small cells, in the DFT code but with older PAW data and coarser k-meshes, the spin–orbit part in its multicollinear form, which we trust less, differed from the projected form's by a median of 21%, and had the other sign for 6. In the projected form, second variation came within 10% of self-consistent runs for 56 of the 58 of those that had both."}, "notes": ["The anisotropy is for 0 K, and includes the dipolar energy. We haven't tested the orbital moments against measurements.", "An element's sites are numbered as they come in the structure.", "The remaining notes are on the crystal's structure and ground state.", "Without a U, the gap in r²SCAN+rVV10 of a compound with moments on an open d shell can be several times too narrow.", "r²SCAN+rVV10 can choose the wrong magnetic order, or give one to a crystal that really has none."], "caution": "Some of these results are doubtful; see the notes after them.", "structure": {"cell": {"a": 6.253, "b": 3.726, "c": 10.147, "beta": 96.9}, "sites": [["Al", "2e", 0.0144, 0.25, 0.2468], ["Cr", "2e", 0.5336, 0.25, 0.6635], ["Se", "2e", 0.2659, 0.25, 0.4488], ["Se", "2e", 0.6383, 0.25, 0.2179], ["Se", "2e", 0.8356, 0.25, 0.8573]], "relaxed_in": "r²SCAN+rVV10", "starting_structure": "a calculated one from the Alexandria database"}, "values": {"anisotropy_constant_MJ_per_m3": 0.02, "anisotropy_energy_meV_per_magnetic_atom": 0.015, "easy_axis": "b", "hard_axis": "[1 0 0.22]", "direction_is_clear_of_the_known_error": false, "orbital_moments_μB": {"spins along b": {"Cr": -0.002, "Se1": 0.002, "Se2": 0.002, "Se3": 0.003}, "spins along [−0.41 0 1]": {"Cr": -0.002, "Se1": 0.003, "Se2": 0.003, "Se3": 0.002}}}, "ground_state": {"method": "r²SCAN+rVV10", "program": "dft", "energy_above_hull_meV_per_atom": 60, "magnetic_order": "antiferromagnetic"}, "notes_on_the_results": {"notes": ["In the calculated order, spins are parallel out to 3.78 Å, and opposed in all of the Cr–Cr pairs at 6.25 Å and in none at 6.49 Å. The real crystal's pattern can be another.", "Spin–orbit coupling is added to the collinear state by second variation. In r²SCAN the spin moments within atomic spheres are Cr ±2.91, Se1 ±0.07, Se2 ±0.05, Se3 ±0.04 μB. Without spin–orbit coupling, and on a rough k-mesh, the gap is about 1.3 eV.", "The easiest direction comes out as b. Spins along [−0.41 0 1] cost 0.0146 meV per magnetic atom more, and along [1 0 0.22], the hardest, 0.1024. The barrier between the first two is K = 0.0200 MJ/m³, to within about 0.0005 from the k-points and their smearing. K is less than semilocal functionals usually miss by in an insulator, so which direction is easier isn't settled.", "In meV per magnetic atom, the energy along [−0.41 0 1] less that along b is made of −0.0058 from spin–orbit coupling in second variation and +0.0205 from the dipolar fields between the atoms (without a sample's shape). Half the change in each element's spin–orbit energy is Al +0.0001, Cr −0.0112, Se +0.0050. That splits what two elements cause together equally between them, and would add up to the first part if second order were exact.", "Orbital moments are means over a site's atoms, projected on orthogonalised (Löwdin) atomic orbitals, in second variation, and positive where parallel to the atom's spin.", "The dipolar part is summed over the spin density of the run without spin–orbit coupling. It leaves out each atom's field on itself, taking an atom to be all the points that lie nearest to it. With touching spheres as the atoms, it would be +0.0202 meV per magnetic atom, in place of +0.0205.", "In its projected form, r²SCAN sees the spin density only along the direction that is being tested, so a tilt of the spins away from that direction has no exchange field.", "The finest k-mesh has 192 points, with a smearing of 0.05 eV. The directions are compared by their free energies at that smearing. The PAW data and the cutoff, of 528 eV, are the defaults of the DFT code.", "The remaining notes are on the crystal's structure and ground state.", "The crystal lies 60 meV per atom above another structure of this formula, one built by analogy with a form of GaCrSe₃, in space group Pnma."]}, "run_times": {"this_property": ["r²SCAN single point (20 atoms, 24 k-points, spin-polarised): 29 s on 8 vCPUs (Intel Xeon).", "NumPy and SciPy, dipolar sum over the spin density: 14 s on 8 vCPUs (Intel Xeon).", "r²SCAN single point with force-theorem magnetic anisotropy, continued from the converged state, 2 runs (20 atoms, 24 k-points, spin-polarised): 1.7 min and 5.0 min (192-point k-mesh for the non-self-consistent bands) on 8 vCPUs (Intel Xeon).", "Together these used 59 vCPU-minutes."]}}